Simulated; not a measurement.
{"formula": "Ni3Pt", "space_group": "Pm-3m", "property": "dilute substitutional solute", "of": {"solute": "Ca"}, "method": {"name": "r²SCAN supercell, relaxed in a fixed cell and corrected for its strain", "program": "dft", "known_error": "In pure non-magnetic metals, plain r²SCAN missed 22 measured heats of solution by 0.13 eV on average and up to 0.5, 32 changes of volume by 0.6 Å³ and up to 3.8, with transition metals' the worst, and 18 bindings with a vacancy by 0.07 eV and up to 0.2, and all three heats at saturation were 0.3 to 0.7 eV too high; no compound was checked; no magnet was checked in this functional."}, "notes": ["One atom of Ca took the place of one of Ni or Pt in a ferromagnetic supercell of 64 atoms that repeats every 10.2 Å, and the atoms were relaxed in the fixed cell. Each of two unlike sites was calculated.", "No site between the atoms was calculated. Each relaxation kept its starting symmetry, so a lower form with less would have been missed. Zero-point motion and the entropy of vibrations are left out.", "The values leave out spin–orbit coupling.", "The remaining notes are on the crystal's structure and ground state.", "r²SCAN can give a metal moments that are too large, or that the real one lacks, and can choose the wrong order."], "caution": "Some of these results are doubtful; see the notes after them.", "structure": {"cell": {"a": 3.623}, "sites": [["Ni", "3c", 0, 0.5, 0.5], ["Pt", "1a", 0, 0, 0]], "relaxed_in": "r²SCAN", "starting_structure": "a calculated one from the Materials Project"}, "values": {"replaces": "Ni", "heat_of_solution_from_its_element_eV": 0.69, "chemical_potential_of_the_replaced_atom_for_that_heat_from_its_element_eV": -0.05, "heat_of_solution_at_saturation_eV": 3.09, "change_of_volume_Å3_per_solute_atom": 12.0}, "ground_state": {"method": "r²SCAN", "program": "dft", "energy_above_hull_meV_per_atom": 0, "magnetic_order": "ferromagnetic"}, "notes_on_the_results": {"notes": ["Its heat of solution on Ni is 0.69 eV, counted from fcc Ca (space group Fm-3m). That is for the growth of the host that favours the solute most, with a chemical potential, counted from the element at 0 K, of −0.05 eV for Ni, in equilibrium with solid NiPt from the Materials Project. It would be 1.30 eV on Pt, in the growth that favours each. So those differences aren't site preferences. In a growth in which the host is poorest in Ni, the Ca prefers the site of Ni to that of Pt by 0.76 eV. In a growth in which the host is poorest in Pt, the Ca prefers the site of Ni to that of Pt by 0.57 eV. At saturation the heat on Ni is 3.09 eV, with chemical potentials, counted from the elements at 0 K, of −2.36 eV for Ca and 0.00 eV for Ni, in equilibrium with elemental Ni and solid CaPt₂ from the Materials Project. The higher that is, the less dissolves.", "Relaxing moves the nearest atoms: 8 Ni by 0.11 Å outwards on average; 4 Pt by 0.10 Å outwards on average. By the cell's stress and the host's bulk modulus, each atom of Ca would swell the crystal by 12.0 Å³, or 101% of a mean atom's volume. For the fixed cell's strain, 0.09 eV has been taken off its energy there. For so large a misfit, larger cells changed the heats by up to 0.2 eV in our tests. The Ca has next to no moment. It changes the crystal's net moment by −2.02 μB."]}, "run_times": {"this_property": ["Choice of a supercell: 4 s on 16 vCPUs (AMD EPYC).", "r²SCAN single point, 3 runs (4 atoms, 3,456 k-points, spin-polarised): 12 to 16 s each on 4 vCPUs (AMD EPYC), summing to 44 s.", "r²SCAN single point, 2 runs (64 atoms, 6×6×6 k-mesh, spin-polarised): 3.3 to 6.2 min each on 16 vCPUs (AMD EPYC).", "r²SCAN relaxation in a fixed cell, 4 runs (64 atoms, 3×3×3 k-mesh, spin-polarised): from 69 s to 1.7 min (both of those: 5 steps) on 16 vCPUs (AMD EPYC), summing to 6.0 min.", "Together these used 4.2 vCPU-hours.", "Its runs, timed or not, include those on the perfect crystal, but not any shared ones behind its elements' energies and its competing phases."]}}